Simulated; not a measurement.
{"formula": "YBi(PO4)2", "space_group": "I-4m2", "property": "band gap under pressure", "method": {"name": "r²SCAN, from cells of slightly less and more volume with the shape and atoms relaxed, at 0 K", "program": "dft", "known_error": "In our tests of r²SCAN on nine mostly stiff crystals without moments, the gap's dE/d ln V was on average 1.0 eV from the measured one and its dE/dP 7 meV per GPa, though a soft crystal's error per GPa can be many times that."}, "notes": ["The slopes leave out spin–orbit coupling, which can change them.", "The remaining notes are on the crystal's structure and ground state.", "With spin–orbit coupling a gap in r²SCAN is usually too narrow, so it needn't be nearer the real one than the gap without."], "structure": {"cell": {"a": 7.015, "c": 6.11}, "sites": [["Y", "2a", 0, 0, 0], ["Bi", "2c", 0, 0.5, 0.25], ["P", "2b", 0, 0, 0.5], ["P", "2d", 0, 0.5, 0.75], ["O", "8i", 0.1696, 0, 0.6606], ["O", "8i", 0.3247, 0, 0.0966]], "relaxed_in": "r²SCAN", "starting_structure": "a calculated one, made by putting other elements into a structure from the Materials Project or the Crystallography Open Database and relaxing it with the learned potential PET-OMat"}, "values": {"gap_slope_with_pressure_meV_per_GPa": 28.4, "gap_slope_with_log_volume_eV": -3.76, "least_direct_gap_slope_with_log_volume_eV": -3.76, "hydrostatic_bulk_modulus_GPa": 133}, "ground_state": {"method": "r²SCAN", "program": "dft", "energy_above_hull_meV_per_atom": 22, "band_gap_eV": 5.44, "band_gap_with_spin_orbit_eV": 4.18, "magnetic_order": "none"}, "notes_on_the_results": {"notes": ["With 2% less and more volume (steps of 0.02 in ln V), and the shape and atoms relaxed, the pressure changes by +2.83 and −2.48 GPa, which is a bulk modulus of 133 GPa. Each 1% of volume changes a by 0.44% and c by 0.13%.", "The r²SCAN gap changes by +71 meV when squeezed and by −79 meV when stretched, so dE/d ln V is −3.76 eV and dE/dP is 28.4 meV per GPa.", "The gap stays direct, so the least direct gap has nearly the same slope.", "The remaining notes are on the crystal's structure and ground state.", "Without spin–orbit coupling, a wide gap in r²SCAN of an oxide of Bi is typically within about 10% of the measured edge of absorption."]}, "run_times": {"this_property": ["r²SCAN relaxation in a fixed cell, 5 runs (12 atoms, 256 k-points): from 6 s (1 step) to 11 s (2 steps) on 16 vCPUs (AMD EPYC), summing to 48 s.", "r²SCAN single point with band energies, 3 runs (12 atoms, 4×4×4 k-mesh, bands at 38 k-points): 11 s each on 4 vCPUs (AMD EPYC), summing to 33 s.", "Together these used 15 vCPU-minutes."]}}